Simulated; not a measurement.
{"formula": "Sr3ZrF10", "space_group": "Cmcm", "property": "spin–orbit splittings at the band edges", "method": {"name": "r²SCAN with spin–orbit coupling", "program": "dft", "known_error": "In our tests on 11 semiconductors with no atom heavier than tellurium, r²SCAN's split-off energies were typically 5% under the measured ones (in Carrier and Wei, arXiv:cond-mat/0403409), while its gaps are usually too narrow, and its spin splittings have had only one test against measurement (Sakano et al., arXiv:1205.3005)."}, "notes": ["The bands, and so the gap, were made self-consistent with spin–orbit coupling, with no atom moved.", "The crystal has an inversion, which with time reversal keeps every level twofold, so no band's spins are split.", "Coordinates of k are in the reciprocal axes of the conventional cell.", "The remaining notes are on the crystal's structure and ground state.", "The gap of a halide in r²SCAN is typically 25 to 35% too narrow, by our tests."], "structure": {"cell": {"a": 10.435, "b": 12.661, "c": 5.857}, "sites": [["Sr", "4c", 0, 0.1083, 0.25], ["Sr", "8g", 0.2162, 0.3911, 0.25], ["Zr", "4c", 0, 0.6822, 0.25], ["F", "8e", 0.1367, 0, 0], ["F", "8f", 0, 0.3989, 0.0486], ["F", "8g", 0.1693, 0.5924, 0.25], ["F", "16h", 0.1222, 0.2248, 0.5304]], "relaxed_in": "r²SCAN", "starting_structure": "a guess, made by putting other elements into another crystal's structure, and relaxing or resizing it with learned potentials"}, "values": {"r²SCAN_gap_without_the_coupling_eV": 6.65, "r²SCAN_gap_with_the_coupling_eV": 6.65, "valence_top_at": "zone-boundary point k = (0, 1, 0)", "conduction_bottom_at": "zone-boundary point k = (0, 1, 0)", "valence_spin_splitting_meV": 0, "valence_spin_splitting_coefficient_α_eV_Å": 0, "conduction_spin_splitting_meV": 0, "conduction_spin_splitting_coefficient_α_eV_Å": 0}, "ground_state": {"method": "r²SCAN", "program": "dft", "energy_above_hull_meV_per_atom": 2, "magnetic_order": "none"}, "notes_on_the_results": {"notes": ["Without the coupling, neither edge is a threefold level that lies clear of the other bands, so no split-off energy is given."]}, "run_times": {"this_property": ["r²SCAN+SOC single point with band energies (28 atoms, 32 k-points, with a search for the band edges over many further k-points): 23 s on 16 vCPUs (AMD EPYC)."]}}